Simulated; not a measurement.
{"formula": "C18H18O4S2", "space_group": "C2", "property": "Bader charges", "method": {"name": "r²SCAN+rVV10, with Bader's analysis of the density", "program": "our DFT code", "known_error": "In our tests on over 100 crystals, our DFT code's and VASP's mean charges of an element differed by 0.01 e in the median, and by about 0.3 e at most, in perchlorates, where our DFT code's match a calculation with all the electrons."}, "notes": ["Sites are numbered by element in the order of the structure's list, and are given only where an element's atoms differ by 0.05 e or more.", "A Bader charge is not an oxidation state: in a salt it's usually smaller, and in an alloy it also counts how the atoms share the space.", "Our own script averages the atoms' charges, and gives any maximum of the density on a bond between two like atoms of a non-metal or metalloid to those atoms.", "The remaining notes are on the crystal's structure and ground state.", "In a crystal of molecules, the gap in r²SCAN+rVV10 was typically 35 to 45% narrower than by G₀W₀ in our tests."], "structure": {"cell": {"a": 14.954, "b": 5.077, "c": 12.361, "beta": 121.04}, "sites": [["C", "4c", 0.0437, 0, 0.2656], ["C", "4c", 0.0586, 0.2591, 0.5274], ["C", "4c", 0.0747, 0.1845, 0.2091], ["C", "4c", 0.1171, 0.8212, 0.3498], ["C", "4c", 0.1496, 0.7259, 0.0189], ["C", "4c", 0.1776, 0.1947, 0.2355], ["C", "4c", 0.2063, 0.3886, 0.1701], ["C", "4c", 0.2195, 0.827, 0.3777], ["C", "4c", 0.2473, 0.5138, 0.6778], ["H", "4c", 0.0362, 0.9943, 0.7555], ["H", "4c", 0.0194, 0.3255, 0.1425], ["H", "4c", 0.0758, 0.2831, 0.4523], ["H", "4c", 0.0904, 0.07, 0.5738], ["H", "4c", 0.0947, 0.6753, 0.3954], ["H", "4c", 0.0838, 0.8606, 0.9763], ["H", "4c", 0.156, 0.6237, 0.9456], ["H", "4c", 0.2223, 0.8293, 0.0812], ["H", "4c", 0.227, 0.182, 0.5571], ["O", "4c", 0.1265, 0.5412, 0.0894], ["O", "4c", 0.2065, 0.908, 0.8144], ["S", "4c", 0.1173, 0.5234, 0.642]], "relaxed_in": "r²SCAN+rVV10", "starting_structure": "a measured one from the Crystallography Open Database"}, "values": {"mean_charges_e": {"C": 0.18, "H": 0.07, "O": -1.19, "S": 0.15}, "charges_of_unlike_sites_e": {"C1": -0.03, "C2": -0.11, "C3": -0.04, "C4": -0.04, "C5": 0.42, "C6": 0.0, "C7": 1.61, "C8": -0.02, "C9": -0.19, "H1": 0.1, "H2": 0.09, "H3": 0.05, "H4": 0.08, "H5": 0.06, "H6": 0.06, "H7": 0.06, "H8": 0.06, "H9": 0.07, "O1": -1.15, "O2": -1.22}, "mean_basin_volumes_Å3": {"C": 9.7, "H": 6.2, "O": 15.2, "S": 24.4}}, "ground_state": {"method": "r²SCAN+rVV10", "program": "our DFT code", "energy_above_hull_meV_per_atom": 179, "magnetic_order": "none"}, "notes_on_the_results": {"notes": ["The remaining notes are on the crystal's structure and ground state.", "Its volume ends 8% smaller than in the measured structure from which it began. The calculation leaves out thermal and zero-point expansion."]}, "run_times": {"this_property": ["Our DFT code, r²SCAN+rVV10 single point with Bader charges (42 atoms, 108 k-points): 33 s on 16 vCPUs (AMD EPYC)."]}}